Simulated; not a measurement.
{"formula": "MnV4Se8", "space_group": "F-43m", "property": "refractive index and optical absorption", "method": {"name": "r²SCAN by independent particles, moved to HSE06's gap, without excitons, local fields, phonons or spin–orbit coupling", "program": "dft", "known_error": "We have no test on magnets, and in our tests on 54 other crystals with direct gaps over 1.2 eV, it missed the refractive index measured below the gap by 3% on average."}, "notes": ["HSE06 can open a false gap in a magnetic chalcogenide, pnictide or intermetallic compound of V, Cr, Fe, Co or Ni that is really a metal, or make a real gap far too wide: in one of our tests three times the measured one.", "The onsets share the error of HSE06's gap. In our tests on 44 magnetic insulators of 3d metals, HSE06 missed the measured gap, mostly an edge of absorption, by 0.7 eV on average, and was usually too wide.", "The remaining notes are on the crystal's structure and ground state.", "r²SCAN can choose the wrong magnetic order, or give one to a crystal that really has none."], "caution": "Some of these results are doubtful; see the notes after them.", "values": {"refractive_index_at_long_wavelengths": 3.63, "electronic_permittivity": 13.1, "refractive_index_at_589_nm": 3.48, "abbe_number": null, "onset_of_direct_absorption_at_1_per_μm_eV": 1.12, "onset_above_band_gap_eV": 0.08, "onset_of_direct_absorption_at_10_per_μm_eV": 1.37, "direct_absorption_at_589_nm_per_μm": 35, "efficiency_of_an_ideal_solar_cell_0.5_μm_thick_by_direct_absorption_percent": 29.8}, "structure": {"cell": {"a": 10.332}, "sites": [["Mn", "4a", 0, 0, 0], ["V", "16e", 0.3902, 0.3902, 0.3902], ["Se", "16e", 0.137, 0.137, 0.137], ["Se", "16e", 0.6271, 0.6271, 0.6271]], "relaxed_in": "r²SCAN", "starting_structure": "a calculated one from the Alexandria database"}, "ground_state": {"method": "r²SCAN", "program": "dft", "energy_above_hull_meV_per_atom": 0, "magnetic_order": "ferromagnetic"}, "notes_on_the_results": {"notes": ["Every transition is moved up by 0.72 eV, which makes the least direct gap 1.11 eV, as in HSE06. The band gap in HSE06 is 1.04 eV, and without phonons nothing is absorbed between the two.", "The transition across r²SCAN's least direct gap, at Γ, is weak: its Kane energy 2|p|²/m is 0.04 eV, as a mean over polarisations. Several states lie at each end, and the Kane energy is summed over those at one end. The first transition at that point whose mean Kane energy is 1 eV or more lies 1.24 eV higher.", "Up to 8 eV, the mean ε₂, smoothed, has peaks of 12 at 1.5 eV, 12 at 2.1 eV, 12 at 3.3 eV and 12 at 4.0 eV.", "Light of 589 nm lies above the direct gap, so the index there is the real part of a complex one, which we haven't tested and which can change fast with the wavelength. The index doesn't rise from 656 nm to 486, where it is 3.92 and 3.10, so it has no Abbe number.", "Sunlight (AM1.5G) offers 46.1 mA/cm² above the band gap of 1.04 eV, of which a film 500 nm thick on a mirror, with no reflection at its front, absorbs 43.3 by direct transitions. With only the radiative loss of a perfect absorber with that gap, a film's efficiency would be 29.8%. That is as uncertain as the absorption near the edge.", "The shift exceeds the gap that it corrects, so the strength of the absorption near the edge is uncertain. Where that absorption is strong, the index is uncertain too, even at long wavelengths. In a magnet one shift for all transitions is crude, and those within an ion's own shell, which colour many such crystals, are missing.", "The remaining notes are on the crystal's structure and ground state.", "Without a U, the gap in r²SCAN of a compound with moments on an open d shell can be several times too narrow."]}, "run_times": {"this_property": ["HSE06 single point with band energies (13 atoms, 3×3×3 k-mesh, bands at 3 k-points, spin-polarised): 81 s on 16 vCPUs (AMD EPYC).", "r²SCAN single point with independent-particle optics, 2 runs (13 atoms, 5×5×5 k-mesh, spin-polarised): 56 s (1 k-point for the optics, 42 empty bands) and 9.9 min (78 empty bands) on 4 vCPUs (AMD EPYC).", "Together these used 65 vCPU-minutes."]}}